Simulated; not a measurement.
{"material": "amorphous Si₅₆Mg₄₄ oxynitride with 21% N", "family": "silicate glasses and oxynitrides", "design": {"base": "Si", "second": "Mg", "second_percent": 44, "third": null, "third_percent": 0, "fourth": null, "fourth_percent": 0, "nitrogen": 21}, "nominal_atomic_percent": {"Mg": 18.24, "N": 12.29, "O": 46.24, "Si": 23.22}, "method": "One cell of this glass, which learned potentials quenched from the melt and DFT then relaxed. One cell's values scatter about the glass's. Springs kept the hot anions from pairing. So fast a quench leaves more disorder than a real glass has, and the composition may really crystallise or unmix. VASP then calculated the cells in r²SCAN+rVV10 at one k-point, without spin. A cell counts as relaxed if no force is over 0.15 eV/Å. A learned potential proposes how the ions follow a strain or a field, and directions in which it slides are pinned. That can leave one cell's modulus a fifth too high. The moduli are Voigt's averages, an upper bound. Neighbours are counted within 1.32 times the cation's usual distance to its three nearest anions, and their means are over the cations. The mean bond length averages each kind of bond's median. The formation energy is from the elements' crystals and molecules, whose runs had their own cutoff and k-meshes, with no correction. The electrons' responses are plain r²SCAN's. The spectrum is of independent electrons on a finer mesh, with the empty bands raised by HSE06's shift. Tauc's line is fitted where α is 30,000 to 200,000 per cm, and no gap is given where it ends well below the cells' lowest transitions. The index is at 633 nm, from ε∞ in a finite field, with that spectrum's dispersion.", "check_against_measurements": {"summary": "Against measurements on dense films and bulk glasses of oxides and oxynitrides, this method's mean error, and its root-mean-square error in a change, were: density 1% low and 5% (45 cases); Young's modulus 18% low and 21% (29 cases); index 1% high and 3% (34 cases); dielectric constant κ 3% low and 37% (76 cases); Tauc gap 13% low and 23% (31 cases, and 1 with no value). Over amorphous materials of all sorts, they were 1% high and 2% for 50 bond lengths, and 1% high and 13% for 53 coordination numbers. No formation energy or thermal conductivity was compared.", "properties": {"density": {"bar": "met", "least_change_taken_as_resolved": "12%"}, "Young's modulus": {"bar": "missed, with an error in a change of 21% (23% among films), against a bar of 11% and 64% for predicting no change", "least_change_taken_as_resolved": "26%"}, "refractive index": {"bar": "missed, with an error in a change of 4.1% among films, against a bar of 3.5% and 19% for predicting no change", "least_change_taken_as_resolved": "7%"}, "dielectric constant κ": {"bar": "missed, with an error in a change of 37% (45% among films), against a bar of 15% and 90% for predicting no change", "least_change_taken_as_resolved": "45%"}, "Tauc gap": {"bar": "missed, with an error in a change of 23%, against a bar of 9% and 39% for predicting no change", "least_change_taken_as_resolved": "26%"}, "mean bond length": {"bar": "missed, with an error in a change of 2.7% among films, against a bar of 2% and 22% for predicting no change", "least_change_taken_as_resolved": "4%"}, "mean coordination number": {"bar": "missed, with an error in a change of 13% (15% among films), against a bar of 10% and 69% for predicting no change", "least_change_taken_as_resolved": "17%"}}}, "atoms_in_the_cell": {"Mg": 18, "N": 12, "O": 46, "Si": 23}, "density_g_per_cm3": 2.917, "youngs_modulus_gpa": 131.385, "mean_coordination": 4.439, "mean_bond_length_angstrom": 1.864, "formation_energy_ev_per_atom": -2.58, "bulk_modulus_gpa": 91.729, "shear_modulus_gpa": 52.084, "failures": [], "structure_from_the_learned_potential": {"cubic_cell_side_angstrom": 10.45, "positions_angstrom": {"Mg": [[0.836, 0.81, 9.199], [0.311, 5.254, 3.113], [5.191, 6.354, 1.979], [3.747, 8.79, 9.775], [9.028, 6.285, 0.388], [5.483, 0.675, 8.628], [1.177, 9.072, 0.607], [7.799, 7.365, 7.174], [1.638, 6.221, 9.347], [8.558, 6.491, 4.23], [5.162, 9.639, 5.841], [8.074, 4.152, 6.153], [3.206, 4.699, 4.164], [0.239, 3.131, 0.259], [0.696, 8.74, 4.211], [3.161, 7.383, 6.804], [10.085, 1.094, 6.477], [6.774, 3.714, 9.5]], "N": [[1.441, 1.282, 0.665], [9.929, 2.545, 8.799], [1.537, 0.857, 7.335], [3.86, 1.804, 9.459], [6.347, 4.993, 3.03], [9.324, 10.38, 9.118], [5.636, 6.774, 10.408], [1.67, 8.741, 6.211], [4.301, 0.028, 4.007], [4.794, 4.996, 5.319], [3.733, 10.27, 1.119], [3.302, 5.463, 2.178]], "O": [[0.978, 9.752, 2.5], [2.528, 4.33, 10.07], [4.446, 2.961, 3.702], [7.627, 4.655, 0.522], [1.103, 7.064, 2.875], [3.619, 8.017, 2.704], [7.32, 8.912, 6.103], [10.132, 7.948, 10.29], [3.883, 9.597, 7.5], [6.668, 3.074, 5.118], [1.391, 6.502, 7.417], [3.361, 1.97, 5.665], [5.734, 9.385, 9.645], [3.583, 6.821, 8.68], [9.712, 8.057, 7.643], [2.661, 3.467, 7.65], [7.843, 7.883, 9.086], [10.096, 7.218, 5.274], [7.957, 2.968, 2.602], [7.29, 6.104, 5.678], [5.919, 6.34, 7.662], [1.861, 9.407, 9.06], [7.654, 8.248, 1.01], [3.525, 2.787, 1.388], [5.809, 8.919, 2.486], [5.909, 0.933, 6.699], [8.411, 2.08, 6.476], [7.382, 0.531, 4.586], [1.478, 4.967, 4.785], [4.88, 4.404, 9.059], [9.04, 1.947, 0.555], [1.087, 4.067, 1.751], [7.119, 1.788, 9.251], [8.19, 8.621, 3.6], [4.826, 7.624, 5.721], [9.445, 4.47, 4.636], [7.995, 4.485, 8.183], [2.309, 7.432, 0.504], [9.748, 10.015, 5.239], [0.803, 2.718, 5.835], [10.082, 1.497, 2.842], [2.153, 1.612, 3.369], [10.128, 4.675, 7.014], [8.92, 5.672, 2.372], [7.782, 0.273, 2.003], [10.234, 5.085, 9.682]], "Si": [[8.665, 1.623, 2.094], [2.494, 6.997, 2.072], [4.269, 9.585, 2.572], [1.089, 0.912, 2.338], [2.256, 9.788, 7.448], [4.987, 6.107, 9.001], [8.221, 9.625, 4.992], [6.594, 8.14, 10.155], [3.512, 3.39, 9.046], [2.161, 2.24, 6.679], [7.368, 9.206, 2.293], [5.641, 4.0, 4.235], [9.335, 8.723, 9.111], [7.042, 1.597, 5.79], [9.573, 4.171, 8.471], [0.489, 7.578, 6.628], [0.295, 4.255, 5.576], [2.658, 4.153, 1.313], [3.614, 1.538, 4.116], [5.647, 6.259, 5.968], [3.227, 1.344, 0.554], [8.701, 1.472, 9.412], [7.685, 4.523, 2.133]]}}, "structure_relaxed_by_dft": {"cubic_cell_side_angstrom": 10.42, "positions_angstrom": {"Mg": [[0.837, 0.808, 9.17], [0.302, 5.242, 3.103], [5.187, 6.379, 2.002], [3.735, 8.762, 9.742], [8.988, 6.257, 0.382], [5.464, 0.671, 8.6], [1.16, 9.037, 0.598], [7.782, 7.315, 7.162], [1.613, 6.233, 9.324], [8.506, 6.458, 4.2], [5.144, 9.608, 5.836], [8.062, 4.137, 6.141], [3.201, 4.69, 4.156], [0.244, 3.131, 0.261], [0.69, 8.702, 4.18], [3.138, 7.317, 6.755], [10.081, 1.093, 6.404], [6.746, 3.694, 9.465]], "N": [[1.438, 1.296, 0.667], [9.908, 2.539, 8.781], [1.535, 0.849, 7.3], [3.844, 1.803, 9.429], [6.339, 5.012, 3.051], [9.309, 10.341, 9.12], [5.599, 6.766, 10.388], [1.677, 8.704, 6.184], [4.302, 0.027, 4.0], [4.771, 4.971, 5.337], [3.726, 10.233, 1.112], [3.305, 5.453, 2.176]], "O": [[0.968, 9.726, 2.482], [2.516, 4.326, 10.044], [4.443, 2.961, 3.688], [7.582, 4.638, 0.516], [1.09, 7.046, 2.862], [3.604, 7.996, 2.716], [7.304, 8.876, 6.1], [10.116, 7.894, 10.253], [3.889, 9.579, 7.498], [6.655, 3.069, 5.116], [1.366, 6.467, 7.391], [3.369, 1.977, 5.651], [5.731, 9.371, 9.624], [3.551, 6.793, 8.642], [9.68, 8.035, 7.613], [2.645, 3.472, 7.627], [7.821, 7.844, 9.06], [10.049, 7.194, 5.244], [7.891, 2.952, 2.601], [7.269, 6.08, 5.666], [5.899, 6.347, 7.645], [1.853, 9.375, 9.038], [7.651, 8.204, 1.004], [3.531, 2.784, 1.383], [5.791, 8.863, 2.462], [5.896, 0.923, 6.677], [8.408, 2.064, 6.454], [7.37, 0.523, 4.563], [1.478, 4.983, 4.772], [4.865, 4.397, 9.023], [9.008, 1.95, 0.56], [1.086, 4.058, 1.754], [7.094, 1.778, 9.214], [8.16, 8.575, 3.594], [4.808, 7.611, 5.691], [9.415, 4.456, 4.608], [7.964, 4.48, 8.161], [2.313, 7.415, 0.503], [9.734, 9.976, 5.208], [0.809, 2.72, 5.806], [10.045, 1.505, 2.846], [2.151, 1.608, 3.365], [10.082, 4.662, 6.986], [8.897, 5.648, 2.352], [7.756, 0.261, 1.989], [10.208, 5.074, 9.659]], "Si": [[8.626, 1.621, 2.094], [2.49, 6.977, 2.07], [4.258, 9.555, 2.567], [1.081, 0.921, 2.33], [2.258, 9.751, 7.424], [4.962, 6.099, 8.979], [8.202, 9.581, 4.982], [6.574, 8.114, 10.127], [3.497, 3.389, 9.02], [2.162, 2.235, 6.656], [7.35, 9.162, 2.284], [5.627, 4.001, 4.24], [9.311, 8.69, 9.088], [7.031, 1.59, 5.772], [9.544, 4.157, 8.449], [0.481, 7.555, 6.594], [0.296, 4.256, 5.554], [2.658, 4.146, 1.316], [3.62, 1.539, 4.102], [5.628, 6.246, 5.953], [3.221, 1.339, 0.553], [8.678, 1.464, 9.386], [7.65, 4.512, 2.129]]}}, "run_times": ["melt and quench on the learned potential PET-MAD-S 1.6 (with VASP's single points, to correct its pressure), 6 runs (96 to 99 atoms): 2,886 to 4,764 s each on 4 vCPUs (AMD EPYC, Intel Xeon).", "r²SCAN+rVV10 relaxation in VASP, 6 runs (96 to 99 atoms): 209 to 421 s each on 16 vCPUs (AMD EPYC).", "r²SCAN response to a field in VASP, 4 runs (96 to 99 atoms): 424 to 922 s each on 16 vCPUs (AMD EPYC, Intel Xeon).", "r²SCAN+rVV10 force constants in VASP, 4 runs (96 to 99 atoms): 357 to 419 s each on 16 vCPUs (AMD EPYC, Intel Xeon).", "r²SCAN+rVV10 elastic constants in VASP, 6 runs (96 to 99 atoms): 604 to 929 s each on 16 vCPUs (AMD EPYC).", "HSE06 levels in VASP, 4 runs (96 to 99 atoms): 83 to 136 s each on 16 vCPUs (AMD EPYC).", "r²SCAN optical spectrum in VASP, 4 runs (96 to 99 atoms): 357 to 696 s each on 16 vCPUs (AMD EPYC)."]}